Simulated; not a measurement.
{"formula": "CuCrO2", "space_group": "R-3m", "property": "orbital make-up of the electronic states", "method": {"name": "r²SCAN+U (U = 1 eV on Cr), with Löwdin's projections of the states", "program": "our DFT code", "known_error": "In our tests on eleven compounds of Cr to Ni, VASP's U, which acts on other orbitals than our DFT code's, gave the d states 1 to 9 points more of the valence edge, in one made the lowest empty state another band's, and moved the d states' centre up by up to 0.4 eV and the anion's p down by up to 0.6 in the five where those were compared, while another choice of orbitals often changes a share by 10 to 60% of itself."}, "notes": ["Our DFT code projects the states on free atoms' orbitals, made orthogonal by Löwdin's method, and our own script averages over energy, so counts and shares are approximate.", "A shell's centre is the mean energy of the middle 80% of its filled states, over all its element's atoms, and its marks are the means around their 10% and 90% points. Its count includes its share of the bonds, so a formally empty shell has one too.", "What a shell has below the lowest energy that is counted, as in the 2s bands of N, O and F, is left out, so its count can be short.", "Energies are from the valence-band top, and states are counted down to −12 eV. A shell may have gaps between its marks, so its centre is a mean and needn't be a level. Weight in a distant band can pull a mark far out, and the centre too.", "The U lowers the filled states of the shell that it acts on and raises the empty ones, so these figures depend on its size.", "The shares of the highest filled and the lowest empty state are means over any states that are degenerate with them. Those within 0.3 eV can differ, since a flatter band nearby can outweigh that state.", "The rest of the states lies in shells that aren't named, such as most elements' outer s, or in no orbital, as between the atoms. Most metals' empty p shells aren't projected on, so their neighbours' counts and shares take in part of that weight.", "The remaining notes are on the crystal's structure and ground state.", "In our tests on oxides, the gap in r²SCAN with a U missed measured ones by 0.5 eV on average, and was about as often too wide as too narrow.", "r²SCAN+U can choose the wrong magnetic order, or give one to a crystal that really has none."], "caution": "The crystal's structure or ground state is in some doubt; see the notes after the results.", "structure": {"cell": {"a": 2.972, "c": 17.095}, "sites": [["Cu", "3a", 0, 0, 0], ["Cr", "3b", 0, 0, 0.5], ["O", "6c", 0, 0, 0.1074]], "relaxed_in": "r²SCAN+U (U = 1 eV on Cr)", "starting_structure": "a measured one from the Crystallography Open Database"}, "values": {"filled_shells": {"Cu 3d": {"electrons_per_atom": 9.6, "centre_eV": -1.59, "lower_mark_eV": -3.6, "upper_mark_eV": -0.7}, "Cr 3d": {"electrons_per_atom": 4.1, "centre_eV": -3.0, "lower_mark_eV": -6.5, "upper_mark_eV": -1.0}, "O 2p": {"electrons_per_atom": 5.1, "centre_eV": -4.89, "lower_mark_eV": -6.8, "upper_mark_eV": -2.0}}, "shares_within_0.3_eV_of_the_valence_band_top_percent": {"Cu 3d": 68, "O 2p": 13, "Cr 3d": 6, "the rest": 12}, "shares_within_0.3_eV_of_the_conduction_band_bottom_percent": {"Cr 3d": 51, "Cu 3d": 10, "O 2p": 8, "the rest": 31}, "shares_of_the_highest_filled_state_percent": {"Cu 3d": 64, "O 2p": 12, "Cr 3d": 12, "the rest": 12}, "shares_of_the_lowest_empty_state_percent": {"Cr 3d": 52, "Cu 3d": 11, "O 2p": 5, "the rest": 32}}, "ground_state": {"method": "r²SCAN+U", "program": "our DFT code", "energy_above_hull_meV_per_atom": 0, "magnetic_order": "antiferromagnetic"}, "notes_on_the_results": {"notes": ["The remaining notes are on the crystal's structure and ground state.", "In its magnetic order, a distortion strains the crystal by up to 0.7%, which is averaged out in the structure that is given."]}, "run_times": {"this_property": ["Our DFT code, r²SCAN+U single point with density of states (8 atoms, 225 k-points, 2,090-point k-mesh for the density of states, spin-polarised): 11 s on 16 vCPUs (AMD EPYC)."]}}